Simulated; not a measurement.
{"formula": "ZnMn2O4", "space_group": "I4_1/amd", "property": "the optical frequencies, with the atoms that move in each", "method": {"name": "lattice dynamics at Γ, starting from the crystal as relaxed in BEEF-vdW", "program": "VASP 6.6.1", "run_in": "BEEF-vdW", "as_run": ["VASP calculated the vibrations at Γ from displacements in BEEF-vdW, for the relaxed crystal, in its magnetic order and averaged over that order's domains."], "in_general": "The harmonic frequencies at the zone centre of the primitive cell are calculated in the ground state's own method and magnetic order, for a metal or an insulator. They leave out the longitudinal shift, anharmonicity and the rest of the zone, so they can't show that a crystal is stable. Against 15 or more crystals' measurements, r²SCAN's and HSE06's highest frequency was typically 2 or 3% off, more if soft. Our DFT code gives the force constants, or VASP the forces on displaced atoms, from which our own scripts take them. The scripts impose the crystal's symmetry and the acoustic sum rule, and find the modes."}, "notes": ["VASP calculated the vibrations at Γ from displacements in BEEF-vdW, for the relaxed crystal, in its magnetic order and averaged over that order's domains."], "values": {"lowest_optical_vibration_at_Γ_in_cm⁻¹": 117, "highest_vibration_at_Γ_without_the_longitudinal_shift_in_cm⁻¹": 630}, "structure": {"origin_choice": 2, "cell": {"a": 5.76, "c": 9.566}, "sites": [["Zn", "4a", 0, 0.75, 0.125], ["Mn", "8d", 0, 0, 0.5], ["O", "16h", 0, 0.0253, 0.2536]], "relaxed_in": "BEEF-vdW", "starting_structure": "a measured one from the Crystallography Open Database"}, "notes_on_the_results": {"notes": ["Optical vibrations at Γ in cm⁻¹, each with the element that has the largest share of its kinetic energy: 117 (×2, 74% Mn), 143 (×2, 65% Mn), 151 (52% Zn), 153 (83% Zn), 156 (×2, 90% Zn), 170 (95% Mn), 212 (85% Mn), 216 (×2, 49% O), 248 (73% O), 254 (92% Mn), 264 (×2, 93% O), 280 (100% O), 318 (84% O), 325 (×2, 66% O), 348 (69% Mn), 349 (56% Mn), 377 (100% O), 390 (100% O), 413 (64% O), 443 (85% O), 452 (×2, 97% O), 463 (×2, 67% O), 490 (92% O), 552 (×2, 100% O), 567 (79% O), 570 (×2, 70% O), 592 (99% O), 620 (86% O), 630 (100% O). In a polar crystal these are the transverse frequencies.", "Each element's frequency in cm⁻¹, if one of its atoms moved in every primitive cell, all in step, with the other atoms held, as a root mean square over sites and directions: Zn 182, Mn 286 and O 433. The root mean square of all the frequencies at Γ, with the three acoustic ones as zero, is 368 cm⁻¹."]}, "run_times": {"this_calculation": ["VASP, BEEF-vdW forces in one displaced cell for Γ phonons, 16 runs (14 atoms, 144 k-points, spin-polarised): 7.0 to 15 min each on 16 vCPUs, summing to 2.6 h."]}}